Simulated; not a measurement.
{"step": "Rh(acac)2* → Rh(acac)* + acac*", "abbreviations": {"acac": "acetylacetonate, C5H7O2"}, "face": "MnP-type RhSi(011)", "about": "Part of a network of reactions for the thermal atomic layer deposition of RhSi on itself. The slab was cut from the crystal at rev-vdW-DF2's lattice (a = 5.570, b = 3.107, c = 6.393 Å), and is 7.0 Å thick, with its lowest 50% of atoms held and Si outermost. In rev-vdW-DF2 it had the lowest surface energy of 38 endings of 9 low-index faces that aren't polar, each in its smallest cell, at chemical potentials midway between those of the film's equilibria with its two neighbouring solids. In rev-vdW-DF2's tests of this slab with Cl, CO and an adatom, a finer k-mesh than the energies' moved an energy of adsorption by up to 0.02 eV (1.2%), and more held layers by 0.05 eV (3.8%), where the percentages are of those energies' mean size. The film is taken to be this form of the crystal, though it may grow in another, or be amorphous.", "method": "Plane-wave PAW DFT in our DFT code. rev-vdW-DF2 made the structures and vibrations, from starts that learned potentials proposed, and r²SCAN+rVV10, optB88-vdW and RPBE are single points on those structures. optB88-vdW is close kin to rev-vdW-DF2, so their agreement shows little, and RPBE has no dispersion, so it binds large fragments too weakly. A star marks what is adsorbed. Each fragment is alone in its cell on a clean face, where a film that grows is crowded and rough. Energies are electronic, with no zero-point energy unless they say so. The slab is Rh48Si48, with its lowest 48 atoms held, in a cell of 1.58 nm² by 25 Å, with a dipole correction. Its k-mesh is 2×2 shifted for structures and 2×2 shifted for energies, which are extrapolated from a Gaussian smearing of 0.2 eV. Each energy had a search for lower electronic states. rev-vdW-DF2's also tested for a magnet, and the other methods have spin only where it found one. Wavenumbers are with the slab held still, so by the reduced mass the stretch of a bond to one of its atoms is too low, by up to about half where that atom is much the lighter. Reactants and products are each at their lowest found, and apart, from runs that aren't among those timed here. Atoms count as bonded within 1.22 times the sum of their covalent radii plus 0.1 Å, and hollows of different stacking aren't told apart.", "search": "The learned potential PET-MAD began 32 scans, and refined the lowest, which it also tried at 24 other places. Another learned potential climbed from 32 copies of the lowest tops. DFT tried 3 of the lowest paths, and a lower one may exist. Moves between sites and conformers are taken to be faster than the step. One calculator jumped between all these structures, which is the likely cause of any warning on its trajectory's energy.", "known_errors": ["Against 15 barriers of small molecules on Ru, Rh, Ir and NiAl, derived from measurements (three are those of functionals that match molecular beams, one of them RPBE), the mean absolute error was 0.41 eV (46% of the mean size) in rev-vdW-DF2, 0.50 (55%) in r²SCAN+rVV10, 0.35 (39%) in optB88-vdW and 0.16 (18%) in RPBE. On average rev-vdW-DF2 put the 7 from the gas 0.56 eV (77%) too low, the 5 splittings on the surface 0.29 eV (31%) too low and the 3 recombinations 0.28 eV (22%) too high. In rev-vdW-DF2, 29 differences between them of over 0.2 eV (0.87 on average) were 58% off, and 86% had the right sign. So rev-vdW-DF2 missed our pass mark (0.2 eV and 25%, with differences under 50% off and 85% right in sign). RPBE met it. Trends between faces are barely tested. No measured case had a halogen, a precursor or a large ligand, or was on Mo or a silicide.", "In all 26 whole reactions that were checked against tabulated enthalpies (of metal halides, carbonyls and RuO₄), all four methods put the way from the gaseous precursor to the film too far uphill, by a mean 1.6 to 1.9 eV a molecule (47% to 57% of the mean size). Their spread doesn't show this error, and how it's shared among the steps is unknown.", "A random 162 steps were searched again on PET-MAD alone, about three times as hard and from another seed. In rev-vdW-DF2 its top was over 0.1 eV lower (about 14% of a typical barrier) in 24, and that much higher in 11. Only 10 of the lower ones were converged saddles that lead to the products, and those were at most 0.5 eV lower.", "As a test of the program alone, VASP made r²SCAN+rVV10 single points on the same structures for 1099 steps of smaller fragments without spin. Its barriers differed from our DFT code's by a mean 0.004 eV (0.6% of their mean size), and by at most 0.03."], "outcome": "The top is a saddle that was converged on DFT's forces, with a negative curvature along its mode. DFT relaxations from its two sides gave the structures before and after it. Those could stop at 0.05 eV/Å, so either may be a shelf and no true minimum.", "top_above_the_reactants_eV": {"rev-vdW-DF2": 0.46, "r²SCAN+rVV10": 0.58, "optB88-vdW": 0.43, "RPBE": 0.34, "range": "0.24 eV, 53% of their mean size (0.15 eV without RPBE)"}, "reaction_energy_eV": {"rev-vdW-DF2": -0.9, "r²SCAN+rVV10": -0.89, "optB88-vdW": -0.7, "RPBE": -0.27, "range": "0.63 eV, 91% of their mean size (0.20 eV without RPBE)", "signs": "agree"}, "rates": {"about": "By transition-state theory, at kT/h over the highest in free energy of the top and the two sides, with no tunnelling, diffusion or count of equivalent paths. Where two fragments meet, a constant is per site, and is to be multiplied by both coverages. The adsorbate's atoms vibrate harmonically on a rigid slab, with imaginary modes and those under 50 cm⁻¹ raised to that, which understates the entropy of what is loosely bound.", "°C": [200, 300, 400], "forward": {"rev-vdW-DF2_zero_point_change_to_the_top_eV": 0.0, "rev-vdW-DF2_prefactor_over_the_top_at_300_°C_per_s": "2.9e+12", "log10_rate_constant_per_s": {"rev-vdW-DF2": [7.6, 8.4, 9.0], "r²SCAN+rVV10": [6.3, 7.4, 8.2], "optB88-vdW": [7.9, 8.7, 9.3], "RPBE": [8.9, 9.5, 10.0], "range": [2.6, 2.1, 1.8], "range_without_RPBE": [1.6, 1.3, 1.1]}}, "backward": {"rev-vdW-DF2_zero_point_change_to_the_top_eV": 0.0, "rev-vdW-DF2_prefactor_over_the_top_at_300_°C_per_s": "8.1e+15", "log10_rate_constant_per_s": {"rev-vdW-DF2": [1.3, 3.9, 5.8], "r²SCAN+rVV10": [0.1, 3.0, 5.0], "optB88-vdW": [3.8, 6.0, 7.5], "RPBE": [9.2, 10.5, 11.4], "range": [9.1, 7.5, 6.4], "range_without_RPBE": [3.7, 3.0, 2.5]}}}, "in_rev-vdW-DF2": {"apart": {"Rh(acac)2*": "Rh to 4 Rh and 2 Si; O to 1 Si (×2)", "Rh(acac)*": "Rh to 3 Rh and 2 Si; O to 1 Si (×2)", "acac*": "O to 1 Si (×2); C to 1 Rh (×2)"}, "along_the_path": {"before": {"eV_against_the_top_on_the_structures_mesh": -0.46, "parting_Rh1–O7_Å": 2.11, "bonded": "Rh to 4 Rh and 2 Si; O to 1 Si (×2)"}, "top": {"eV_against_the_top_on_the_structures_mesh": 0.0, "parting_Rh1–O7_Å": 3.06, "bonded": "Rh to 4 Rh and 2 Si; O to 1 Si (×2)"}, "after": {"eV_against_the_top_on_the_structures_mesh": -0.26, "parting_Rh1–O7_Å": 4.17, "bonded": "Rh to 4 Rh and 2 Si; O to 1 Si (×3)"}}, "at_the_top": {"bonds_to_the_slab_Å": {"Rh1–Si(s)": [2.23, 2.38], "Rh1–Rh(s)": [2.64, 2.83, 2.94, 2.95], "O15–Si(s)": [1.74], "O21–Si(s)": [1.72]}, "own_bonds_Å": {"C2–C6": 1.5, "C6–O7": 1.26, "C6–C8": 1.43, "C8–C10": 1.38, "C10–C11": 1.49, "C10–O15": 1.32, "C16–C20": 1.49, "C20–O21": 1.33, "C20–C22": 1.38, "C22–C24": 1.44, "C24–C25": 1.5, "Rh1–O29": 2.06, "C24–O29": 1.27}, "bader_charge_e": -2.01, "bader_charges_e": {"Rh1": -0.34, "C2": -0.01, "C6": 0.84, "O7": -1.14, "C8": -0.04, "C10": 0.63, "C11": 0.03, "O15": -1.33, "C16": 0.01, "C20": 0.63, "O21": -1.34, "C22": -0.04, "C24": 0.82, "C25": -0.01, "O29": -1.11}, "work_function_eV": {"clean": 4.84, "with_it": 3.83}, "d_band_centre_of_the_bonded_atoms_when_clean_eV": -2.06, "largest_move_of_a_slab_atom_Å": 0.34, "wavenumbers_cm-1": "72i 54i 36 47 59 72 77 78 94 103 119 122 133 135 145 152 160 178 178 199 205 252 275 289 345 372 386 430 447 495 504 522 549 610 612 624 656 780 790 902 916 920 923 987 992 995 1001 1004 1008 1010 1013 1160 1161 1226 1237 1329 1331 1337 1347 1348 1360 1392 1402 1405 1412 1415 1422 1422 1433 1476 1493 1559 1582 2856 2915 2926 2927 2976 2989 2991 2995 3034 3042 3042 3048 3086 3107", "structure_Å": "Rh1 0.00 0.00 0.90; C2 -1.27 -3.42 3.28; H3 -1.16 -4.37 2.71; H4 -0.34 -2.85 3.13; H5 -1.41 -3.66 4.34; C6 -2.42 -2.67 2.69; O7 -2.23 -1.95 1.67; C8 -3.72 -2.79 3.30; H9 -3.83 -3.45 4.15; C10 -4.78 -1.98 2.96; C11 -6.06 -1.96 3.72; H12 -6.88 -2.27 3.04; H13 -6.04 -2.61 4.60; H14 -6.30 -0.93 4.02; O15 -4.75 -1.11 1.96; C16 -3.71 4.25 3.01; H17 -3.98 4.76 2.07; H18 -4.62 3.76 3.38; H19 -3.36 5.00 3.74; C20 -2.67 3.23 2.69; O21 -3.11 2.23 1.92; C22 -1.36 3.36 3.09; H23 -1.10 4.27 3.63; C24 -0.29 2.45 2.78; C25 1.13 2.92 2.93; H26 1.25 3.98 2.64; H27 1.80 2.30 2.32; H28 1.43 2.82 3.99; O29 -0.52 1.25 2.46; Si(s) -0.07 0.14 -1.47; Rh(s) -2.38 -0.13 -0.84; Rh(s) 2.02 1.28 -0.80; Rh(s) -0.66 2.33 -0.55; Rh(s) -0.35 -2.15 -0.59; Si(s) 1.87 -1.03 0.27; Si(s) -4.18 -1.34 0.33; Si(s) -2.95 2.02 0.22"}}, "run_times": ["a search for a fragment's poses with the learned potential PET-MAD (125 atoms): 1,314 s on 16 vCPUs (AMD EPYC).", "a search for a step's saddles with the learned potential PET-MAD (125 atoms): 3,799 s on 16 vCPUs (Intel Xeon).", "rev-vdW-DF2 search for a saddle and its ends in our DFT code, with the learned potential PET-MAD choosing the steps, 2 runs (125 atoms): 714 to 1,434 s each on 16 vCPUs (AMD EPYC).", "rev-vdW-DF2 relaxation of a slab in our DFT code (96 atoms): 34 s on 16 vCPUs (AMD EPYC).", "rev-vdW-DF2 single point on a slab in our DFT code, with a search for lower electronic states, 3 runs (96 to 125 atoms): 30 to 381 s each on 16 vCPUs (AMD EPYC).", "r²SCAN+rVV10 single point on a slab in our DFT code, with a search for lower electronic states, 2 runs (96 to 125 atoms): 138 to 173 s each on 16 vCPUs (AMD EPYC).", "optB88-vdW single point on a slab in our DFT code, with a search for lower electronic states, 2 runs (96 to 125 atoms): 26 to 91 s each on 16 vCPUs (AMD EPYC).", "RPBE single point on a slab in our DFT code, with a search for lower electronic states, 2 runs (96 to 125 atoms): 19 to 32 s each on 16 vCPUs (AMD EPYC).", "searches for saddles and their ends with a learned potential, and not DFT (125 atoms): 66 s on one shared H100.", "rev-vdW-DF2 force constants of an adsorbate by finite differences in our DFT code, 5 runs (125 atoms): 636 to 1,261 s each on 16 vCPUs (AMD EPYC, Intel Xeon)."]}